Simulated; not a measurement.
{"formula": "AgNb3O8", "space_group": "Ibam", "property": "point defect", "of": {"defect": "interstitial O"}, "method": {"name": "r²SCAN supercell at one k-point, searched from several starting structures in PBEsol, relaxed in VASP, given its energies by single points in our DFT code, corrected for its size, and set against HSE06's band edges", "program": "VASP 6.6.1 for the supercells' structures, with our DFT code for their energies, our DFT code for the band edges and the permittivity, and pydefect 0.10.1 for the correction", "known_error": "This sort of defect wasn't checked systematically, but donors' levels deeper than 0.1 eV were 0.4 eV from measured ones on average, and anion vacancies' 0.6 eV; formation energies were 0.5 eV off for Schottky and Frenkel pairs, nearly all in halides, and a like calculation of neutral oxygen vacancies was 0.8 eV off. All those tests but the oxygen vacancies' had VASP's energies for the supercells, and not our DFT code's. The cells weren't relaxed again in our DFT code, which would usually change the energies only slightly. A capture's relaxation and emission peak are more sensitive to that."}, "notes": ["Charges from +2 to −2 were calculated, in a supercell of 96 atoms whose images lie 10.2 Å apart. There, at one k-point, VASP relaxed 16 defect structures with PBEsol, and then, with r²SCAN, the best at each charge that the defect held. A relaxation stops, often at its first step in the second functional, once it is predicted to gain under 4 meV more in the first or 8 meV in the second, and that gain is counted. One that runs out of steps may have up to 50 meV left. The size correction (after Kumagai and Oba) uses a static permittivity of 24 to 75 by axis.", "The remaining notes are on the crystal's structure and ground state.", "The measured crystal that matches it was made under high pressure, and may be only metastable at normal pressure.", "A real form can lie above another if it is made at high pressure or temperature. DFT can also misrank two forms, as r²SCAN puts rutile above anatase, and hcp Co above bcc.", "r²SCAN puts Cu's and Ag's filled d levels too high, so such a compound's gap is typically 0.8 to 1.5 eV too narrow, and can close."], "caution": "Some of these results are doubtful; see the notes after them.", "structure": {"cell": {"a": 7.399, "b": 10.355, "c": 7.049}, "sites": [["Ag", "4a", 0, 0, 0.25], ["Nb", "4b", 0.5, 0, 0.25], ["Nb", "8j", 0.245, 0.2338, 0], ["O", "8j", 0.0125, 0.1682, 0], ["O", "8j", 0.1094, 0.5746, 0], ["O", "16k", 0.1925, 0.3581, 0.1994]], "relaxed_in": "r²SCAN", "starting_structure": "a measured one from the Crystallography Open Database"}, "values": {"host_band_gap_eV": 3.04, "stable_charges": [1, 0, -2], "further_charges_may_be_stable": true, "transition_levels": [{"charges": "+1/0", "above_valence_band_eV": 1.06, "below_conduction_band_eV": 1.97}, {"charges": "0/-2", "above_valence_band_eV": 1.8, "below_conduction_band_eV": 1.23}], "formation_energy_with_fermi_level_at_valence_band_top_eV": {"+1": 1.02, "0": 2.08, "-2": 5.69}, "formation_energy_with_fermi_level_in_mid_gap_eV": 2.08, "growth_for_these_energies": {"chemical_potentials_from_elements_at_0_K_eV": {"O": -0.73}, "in_equilibrium_with": ["the phases into which the crystal would decompose, in its place", "elemental Ag", "solid Nb₂O₅ from the Materials Project"]}, "unpaired_electrons": {"+1": 1, "0": 0, "-2": 0}, "capture_of_a_carrier": {"charge_before": 1, "captures": "electron", "zero_phonon_line_eV": 1.97, "relaxation_energy_eV": 0.76, "mean_phonon_energy_meV": 38, "huang_rhys_factor": null, "classical_barrier_to_nonradiative_capture_eV": 0.48, "emission_peak_if_radiative_eV": 1.21, "emission_width_at_300_K_eV": 0.51}}, "ground_state": {"method": "r²SCAN", "program": "our DFT code", "energy_above_hull_meV_per_atom": 9, "magnetic_order": "none"}, "notes_on_the_results": {"notes": ["Aligned by the mean electrostatic potential, HSE06's valence-band top lies 0.84 eV below r²SCAN's, and its conduction-band bottom 0.37 eV above r²SCAN's, whose gap is 1.83 eV with the supercell's settings. Unless it is said below, a deep level stays put while those edges move, so its depth changes by that edge's shift.", "The formation energies and levels are from single points in our DFT code with r²SCAN, at the same k-point, on the structures that VASP relaxed: the perfect cell's and the defect's at charges of +2, +1, 0 and −2, and also as the trapped hole distorts it. The elements' energies are our DFT code's too, as the chemical potentials are. The structures, the spins, the orbitals that decide which states count and the relaxation that follows a capture are VASP's. So are r²SCAN's own gap and band edges above.", "The level (0/−2) takes more than one electron at once (negative U), and there the charge −1 lies 0.65 eV higher.", "At a charge of −2, it has 3 Nb at 2.03 to 2.10 Å and 4 O at 2.21 to 2.38 Å. At a charge of 0, it has 1 O at 1.49 Å, and one O atom has moved 0.7 Å away from it. At a charge of +1, with one unpaired electron and 70% of the atoms' spin on two Ag and one O, it has 1 O at 1.43 Å.", "By these energies the crystal can't form from O₂ at 1000 K and 1 bar (−1.10 eV for O), so, of the growths that its competing phases allow, the one that needs the least of that gas is taken, whether or not it is the best. These energies put the crystal 8 meV per atom above its competing phases, which is within the functional's error, so the chemical potentials are those at which those phases coexist.", "At a charge of +1 the defect can capture an electron from the conduction-band bottom, which frees 1.97 eV. The atoms then move, and give 0.76 eV to phonons, so the emission peaks at 1.21 eV. Of that relaxation, 0.23 eV is the correction for the cell's size, mostly for the ions' polarisation beyond it. The motion and its forces are only those within the cell. By the forces that set off that motion, the phonons' mean energy is 38 meV, and so the Huang–Rhys factor is 20. That makes the band 0.40 eV wide at half its height in the cold, and 0.51 eV at 300 K. The two states' parabolas cross 0.48 eV up, which is the classical barrier to capture without light. Any error in HSE06's gap passes into these energies. Stiff modes rule the phonons' mean energy, and far softer ones may rule the atoms' motion, so that Huang–Rhys factor can't be trusted. In our tests in GaN, this method's emission peaks were 0.15 to 0.9 eV too low.", "These further numbers aren't settled. A state at a charge of +2 isn't counted, since this method can't put a further, loosely held hole on the same footing as the trapped first one. If it is counted, then by r²SCAN's own states, at +2, +1, 0 and −2, without the trapped one, (+2/+1) lies 0.82 eV above the valence-band top.", "With the Fermi level at the valence-band top, the formation energy is 4.54 eV at a charge of −1. By these runs that charge is never stable.", "With the Fermi level less than 0.19 eV below the conduction-band bottom its energy is below zero, so it would form until it had pushed the Fermi level back.", "Each charge's spin was chosen in PBEsol, at a k-point that splits degenerate levels, so a higher one may be the true one. Only a few of its possible places were calculated, so a lower one may have been missed. Only the nearest neighbours are listed, so longer bonds may be left out. In such a compound of Nb, HSE06's gap may be too wide as well as too narrow, and the levels' depths err with it. The edges' error also passes into the formation energies of charged states, and of those with a shallow or localised carrier.", "The remaining notes are on the crystal's structure and ground state.", "The crystal lies 9 meV per atom above another structure of this formula, one built by analogy with a form of AgTa₃O₈, in space group P2_1/c."]}, "run_times": {"this_property": ["Our DFT code, r²SCAN single point, 7 runs: from 9 s (24 atoms, 45 k-points) to 6.7 min (97 atoms, 1 k-point, spin-polarised, charged cell) on 4 vCPUs (Intel Xeon), summing to 17 min.", "Our DFT code, HSE06 single point with band energies (24 atoms, 45 k-points, bands at 2 k-points): 2.2 min on 16 vCPUs (Intel Xeon).", "Our DFT code, r²SCAN single point with band energies, 2 runs (24 atoms, 4×4×4 k-mesh): 19 s (bands at 4 k-points) and 42 s (bands at 14 k-points) on 4 vCPUs (Intel Xeon).", "Our DFT code, r²SCAN DFPT Γ-point phonons, permittivity and Born charges with their ground state (24 atoms, 72 k-points, 192-point k-mesh for the field's response in a reduced basis): 39 min on 16 vCPUs (Intel Xeon).", "pydefect, finite-size charge corrections, 25 runs: 2 to 12 s each on 4 vCPUs (AMD EPYC), summing to 1.9 min.", "Its runs, timed or not, include those on the perfect crystal, and any on an element, but not those behind its hull of competing phases."]}}